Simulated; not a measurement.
{"formula": "Sr2RuRhSi2", "space_group": "P-4m2", "property": "electric field gradients and quadrupole couplings", "method": {"name": "r²SCAN", "program": "dft", "known_error": "In our tests on 74 crystals, none a known magnet or with a U, 83 quadrupole couplings lay typically 10% from the measured ones, but small ones can be far off, and in four salts with nearly degenerate d orbitals Fe's Mössbauer splittings were mostly 1.6 to 3 times too large."}, "notes": ["The gradients are for atoms at rest. Vzz is the tensor's principal value of largest size. A coupling is the size of eQVzz/h, for the isotope's tabulated quadrupole moment Q (Stone, IAEA, INDC(NDS)-0833, 2021).", "The gradients are those of the magnetic state, whose order, uneven filling of the orbitals or slight distortion can give a site a gradient or an asymmetry that the structure's symmetry forbids. Where it makes a site's atoms differ, the largest is given. An NQR line leaves out the hyperfine field of that order, which would split it."], "caution": "Some of these results are doubtful; see the notes after them.", "values": {"sites": {"Sr": {"Vzz_1e21_V_per_m2": -2.89, "asymmetry": 0.21, "isotope": "87Sr", "quadrupole_coupling_size_MHz": 21.3, "highest_NQR_line_MHz": 3.53}, "Ru": {"Vzz_1e21_V_per_m2": 4.62, "asymmetry": 0.0, "Vzz_axis": "along c", "isotope": "101Ru", "quadrupole_coupling_size_MHz": 51.4, "highest_NQR_line_MHz": 15.4}, "Rh": {"Vzz_1e21_V_per_m2": 5.52, "asymmetry": 0.0}, "Si": {"Vzz_1e21_V_per_m2": 1.69, "asymmetry": 0.87}}}, "structure": {"cell": {"a": 4.175, "c": 8.55}, "sites": [["Sr", "2g", 0, 0.5, 0.2993], ["Ru", "1a", 0, 0, 0], ["Rh", "1b", 0.5, 0.5, 0], ["Si", "2g", 0, 0.5, 0.8684]], "relaxed_in": "r²SCAN", "starting_structure": "a calculated one from the Open Quantum Materials Database"}, "ground_state": {"method": "r²SCAN", "program": "dft", "energy_above_hull_meV_per_atom": 0, "magnetic_order": "ferromagnetic"}, "notes_on_the_results": {"notes": ["By Löwdin's projections, Ru's d orbitals hold 7.56 electrons, and dxy + dx²−y² − (dxz + dyz)/2 − dz² is −0.24, with z along the axis of Vzz. These counts move charge from anions to cations, so they compare only between sites with like neighbours, and to about 0.03 electron. A positive imbalance makes Vzz more positive, but uneven p orbitals, which aren't counted, often outweigh it.", "At Sr, Rh and Si, a coarser mesh of k-points may change the gradient by up to a quarter, or by 0.04 × 10²¹ V/m² where it is small.", "Where the asymmetry is near 1, Vzz's sign and axis say little.", "The remaining notes are on the crystal's structure and ground state.", "DFT often gives a metal weak moments that the real one lacks, so this one's may not be real."]}, "run_times": {"this_property": ["r²SCAN single point with electric field gradients, 2 runs (6 atoms, spin-polarised): 28 s (1,210 k-points) and 51 s (2,700 k-points) on 16 vCPUs (AMD EPYC).", "r²SCAN single point (6 atoms, 576 k-points, spin-polarised): 69 s on 4 vCPUs (AMD EPYC).", "Together these used 26 vCPU-minutes."]}}